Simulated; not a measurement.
{"material": "amorphous Sc₀.₈Si₀.₂O₁.₆ on GaN", "family": "amorphous insulators on GaN and silicon carbide", "design": {"channel": "GaN", "host": "Sc", "guest": "Si", "share": 0.2, "nitrogen": 0}, "what": "one periodic stack of amorphous Sc₀.₈Si₀.₂O₁.₆ and GaN(0001), with two interfaces", "formula": "Ga120Sc36H18N120O81Si9", "method": "Quenched from the melt with the learned potential PET-MAD, and partly relaxed in r²SCAN with the channel's inner planes held. The barriers use this stack's line-up, HSE06 edges for the channel, and dielectric-dependent PBE0 edges for the vibrating glass. The channel is two mirrored halves, whose backs are capped with hydrogen and face each other across a gap.", "check_against_measurements": {"summary": "Barriers for holes were compared with 18 photoemission values from three groups, mostly of simple oxides on GaN. A change of insulator within one group's values was 0.63 eV off, against 1.03 eV for predicting no change, but among the metal oxides alone it was hardly better than predicting no change. Barriers for electrons failed the same check (1.6 eV off, no better than no change), and oxynitrides, the interface's own dipole and the other properties are unchecked.", "properties": {"barrier for holes": {"bar": "missed, with an error in a change of 0.63 eV, where 0.5 was allowed and predicting no change gives 1.03", "least_change_taken_as_resolved": "0.65 eV"}}, "failed": {"barrier for electrons": "an error in a change of 1.63 eV, against a bar of 0.50 and 1.60 for predicting no change"}}, "known_limit": "Against 12 measured cases on GaN and SiC, ten of this method's conduction edges were within about 0.8 eV, as often high as low. MgO's was about 3 eV too low, and that of an oxide of Al and Ti 1.5 eV too high. So a change in the barrier for electrons between insulators was no better than predicting none.", "caveats": ["By our own rule, a cell is partly crystallised if its cations' strongest Bragg peak is over half a perfect crystal's. Glassy ones have 0.15 to 0.4 of it, and some lie between.", "The hybrid's gaps of these glasses can miss those of real films by about 2 eV either way. Silica's is 9.9 eV against a measured 8.9 (Afanas'ev and Stesmans, 2000), and MgO's barriers on GaN are 2.3 eV for holes and 0.1 for electrons, against a measured 1.2 and 2.8 (Supardan and colleagues, 2019)."], "quench_ps": 13.8, "partly_crystallised": false, "strongest_bragg_peak_of_the_cations": 0.232, "barriers_ev": {"electrons": 2.217, "holes": 1.115}, "r2scan_gap_at_one_k_point_ev": 1.816, "largest_force_left_ev_angstrom": 0.068, "structure_from_learned_potential": {"lattice_angstrom": [[9.567, 5.524, 0.0], [-9.567, 5.524, 0.0], [0.0, 0.0, 47.635]], "sites_fractional": [["Ga", 0.998, 0.4987, 0.5889], ["Ga", 0.1684, 0.8354, 0.5878], ["Ga", 0.9998, 0.0032, 0.5883], ["Ga", 0.1667, 0.3358, 0.5883], ["Ga", 0.3345, 0.6711, 0.5863], ["Ga", 0.3334, 0.1709, 0.5888], ["Ga", 0.5023, 0.5054, 0.5884], ["Ga", 0.6751, 0.8399, 0.5887], ["Ga", 0.501, 0.0021, 0.588], ["Ga", 0.6665, 0.3338, 0.5897], ["Ga", 0.8349, 0.6687, 0.5894], ["Ga", 0.836, 0.166, 0.5888], ["N", 0.1645, 0.6668, 0.575], ["N", 0.3348, 0.0038, 0.5754], ["N", 0.1668, 0.1691, 0.5751], ["N", 0.3344, 0.5033, 0.5752], ["N", 0.5053, 0.8372, 0.5753], ["N", 0.5019, 0.3372, 0.5756], ["N", 0.6696, 0.67, 0.5754], ["N", 0.8369, 0.0037, 0.5739], ["N", 0.6681, 0.168, 0.5762], ["N", 0.8316, 0.5005, 0.5756], ["N", 0.002, 0.8358, 0.5759], ["N", 0.9996, 0.3337, 0.575], ["Ga", 0.1656, 0.6661, 0.5341], ["Ga", 0.3336, 0.0008, 0.5343], ["Ga", 0.1665, 0.1669, 0.5344], ["Ga", 0.3335, 0.4999, 0.5342], ["Ga", 0.5016, 0.8342, 0.5342], ["Ga", 0.5006, 0.3339, 0.5347], ["Ga", 0.6673, 0.6672, 0.5345], ["Ga", 0.8339, 0.0006, 0.5338], ["Ga", 0.6673, 0.1673, 0.5347], ["Ga", 0.8329, 0.4999, 0.5347], ["Ga", 0.9999, 0.8336, 0.5346], ["Ga", 0.9998, 0.3332, 0.5344], ["N", 0.0, 0.5, 0.521], ["N", 0.1667, 0.8333, 0.521], ["N", 0.0, 0.0, 0.521], ["N", 0.1667, 0.3333, 0.521], ["N", 0.3333, 0.6667, 0.521], ["N", 0.3333, 0.1667, 0.521], ["N", 0.5, 0.5, 0.521], ["N", 0.6667, 0.8333, 0.521], ["N", 0.5, 0.0, 0.521], ["N", 0.6667, 0.3333, 0.521], ["N", 0.8333, 0.6667, 0.521], ["N", 0.8333, 0.1667, 0.521], ["Ga", 0.0, 0.5, 0.48], ["Ga", 0.1667, 0.8333, 0.48], ["Ga", 0.0, 0.0, 0.48], ["Ga", 0.1667, 0.3333, 0.48], ["Ga", 0.3333, 0.6667, 0.48], ["Ga", 0.3333, 0.1667, 0.48], ["Ga", 0.5, 0.5, 0.48], ["Ga", 0.6667, 0.8333, 0.48], ["Ga", 0.5, 0.0, 0.48], ["Ga", 0.6667, 0.3333, 0.48], ["Ga", 0.8333, 0.6667, 0.48], ["Ga", 0.8333, 0.1667, 0.48], ["N", 0.1667, 0.6667, 0.4665], ["N", 0.3333, 1.0, 0.4665], ["N", 0.1667, 0.1667, 0.4665], ["N", 0.3333, 0.5, 0.4665], ["N", 0.5, 0.8333, 0.4665], ["N", 0.5, 0.3333, 0.4665], ["N", 0.6667, 0.6667, 0.4665], ["N", 0.8333, 1.0, 0.4665], ["N", 0.6667, 0.1667, 0.4665], ["N", 0.8333, 0.5, 0.4665], ["N", 0.0, 0.8333, 0.4665], ["N", 1.0, 0.3333, 0.4665], ["Ga", 0.1667, 0.6667, 0.4254], ["Ga", 0.3333, 1.0, 0.4254], ["Ga", 0.1667, 0.1667, 0.4254], ["Ga", 0.3333, 0.5, 0.4254], ["Ga", 0.5, 0.8333, 0.4254], ["Ga", 0.5, 0.3333, 0.4254], ["Ga", 0.6667, 0.6667, 0.4254], ["Ga", 0.8333, 1.0, 0.4254], ["Ga", 0.6667, 0.1667, 0.4254], ["Ga", 0.8333, 0.5, 0.4254], ["Ga", 0.0, 0.8333, 0.4254], ["Ga", 1.0, 0.3333, 0.4254], ["N", 0.0, 0.5, 0.412], ["N", 0.1667, 0.8333, 0.412], ["N", 0.0, 0.0, 0.412], ["N", 0.1667, 0.3333, 0.412], ["N", 0.3333, 0.6667, 0.412], ["N", 0.3333, 0.1667, 0.412], ["N", 0.5, 0.5, 0.412], ["N", 0.6667, 0.8333, 0.412], ["N", 0.5, 0.0, 0.412], ["N", 0.6667, 0.3333, 0.412], ["N", 0.8333, 0.6667, 0.412], ["N", 0.8333, 0.1667, 0.412], ["Ga", 0.0, 0.5, 0.3709], ["Ga", 0.1667, 0.8333, 0.3709], ["Ga", 0.0, 0.0, 0.3709], ["Ga", 0.1667, 0.3333, 0.3709], ["Ga", 0.3333, 0.6667, 0.3709], ["Ga", 0.3333, 0.1667, 0.3709], ["Ga", 0.5, 0.5, 0.3709], ["Ga", 0.6667, 0.8333, 0.3709], ["Ga", 0.5, 0.0, 0.3709], ["Ga", 0.6667, 0.3333, 0.3709], ["Ga", 0.8333, 0.6667, 0.3709], ["Ga", 0.8333, 0.1667, 0.3709], ["N", 0.1667, 0.6667, 0.3575], ["N", 0.3333, 1.0, 0.3575], ["N", 0.1667, 0.1667, 0.3575], ["N", 0.3333, 0.5, 0.3575], ["N", 0.5, 0.8333, 0.3575], ["N", 0.5, 0.3333, 0.3575], ["N", 0.6667, 0.6667, 0.3575], ["N", 0.8333, 1.0, 0.3575], ["N", 0.6667, 0.1667, 0.3575], ["N", 0.8333, 0.5, 0.3575], ["N", 0.0, 0.8333, 0.3575], ["N", 1.0, 0.3333, 0.3575], ["H", 0.3333, 1.0, 0.3361], ["H", 0.1667, 0.1667, 0.3361], ["H", 0.3333, 0.5, 0.3361], ["H", 0.5, 0.8333, 0.3361], ["H", 0.6667, 0.6667, 0.3361], ["H", 0.6667, 0.1667, 0.3361], ["H", 0.8333, 0.5, 0.3361], ["H", 0.0, 0.8333, 0.3361], ["H", 1.0, 0.3333, 0.3361], ["Ga", 0.9981, 0.496, 0.9988], ["Ga", 0.17, 0.8347, 0.0006], ["Ga", 0.0037, 0.0003, 0.0002], ["Ga", 0.1669, 0.3325, 0.0005], ["Ga", 0.3365, 0.6671, 0.9976], ["Ga", 0.3328, 0.1617, 0.0041], ["Ga", 0.4997, 0.4943, 0.9998], ["Ga", 0.6672, 0.8348, 0.0009], ["Ga", 0.5, 0.9994, 0.9977], ["Ga", 0.6683, 0.3311, 0.0], ["Ga", 0.8393, 0.667, 0.9995], ["Ga", 0.835, 0.1671, 1.0], ["N", 0.1652, 0.6628, 0.0123], ["N", 0.3354, 0.9975, 0.0148], ["N", 0.1654, 0.1646, 0.0148], ["N", 0.3357, 0.4996, 0.0124], ["N", 0.5018, 0.8341, 0.0132], ["N", 0.5027, 0.3309, 0.0138], ["N", 0.6679, 0.6648, 0.0122], ["N", 0.8376, 0.0017, 0.0128], ["N", 0.6676, 0.1649, 0.0131], ["N", 0.8328, 0.4993, 0.0132], ["N", 0.0014, 0.8345, 0.0133], ["N", 0.0009, 0.3323, 0.0136], ["Ga", 0.1666, 0.6656, 0.0537], ["Ga", 0.3341, 0.9989, 0.0551], ["Ga", 0.1658, 0.1664, 0.0552], ["Ga", 0.3338, 0.5007, 0.0539], ["Ga", 0.4996, 0.8336, 0.054], ["Ga", 0.5013, 0.3338, 0.0549], ["Ga", 0.667, 0.6664, 0.054], ["Ga", 0.8342, 0.0007, 0.0544], ["Ga", 0.6661, 0.1657, 0.0541], ["Ga", 0.8335, 0.5, 0.0542], ["Ga", 0.0004, 0.8336, 0.0545], ["Ga", 0.0001, 0.3335, 0.0544], ["N", 0.0, 0.5, 0.068], ["N", 0.1667, 0.8333, 0.068], ["N", 0.0, 0.0, 0.068], ["N", 0.1667, 0.3333, 0.068], ["N", 0.3333, 0.6667, 0.068], ["N", 0.3333, 0.1667, 0.068], ["N", 0.5, 0.5, 0.068], ["N", 0.6667, 0.8333, 0.068], ["N", 0.5, 0.0, 0.068], ["N", 0.6667, 0.3333, 0.068], ["N", 0.8333, 0.6667, 0.068], ["N", 0.8333, 0.1667, 0.068], ["Ga", 0.0, 0.5, 0.109], ["Ga", 0.1667, 0.8333, 0.109], ["Ga", 0.0, 0.0, 0.109], ["Ga", 0.1667, 0.3333, 0.109], ["Ga", 0.3333, 0.6667, 0.109], ["Ga", 0.3333, 0.1667, 0.109], ["Ga", 0.5, 0.5, 0.109], ["Ga", 0.6667, 0.8333, 0.109], ["Ga", 0.5, 0.0, 0.109], ["Ga", 0.6667, 0.3333, 0.109], ["Ga", 0.8333, 0.6667, 0.109], ["Ga", 0.8333, 0.1667, 0.109], ["N", 0.1667, 0.6667, 0.1225], ["N", 0.3333, 1.0, 0.1225], ["N", 0.1667, 0.1667, 0.1225], ["N", 0.3333, 0.5, 0.1225], ["N", 0.5, 0.8333, 0.1225], ["N", 0.5, 0.3333, 0.1225], ["N", 0.6667, 0.6667, 0.1225], ["N", 0.8333, 1.0, 0.1225], ["N", 0.6667, 0.1667, 0.1225], ["N", 0.8333, 0.5, 0.1225], ["N", 0.0, 0.8333, 0.1225], ["N", 1.0, 0.3333, 0.1225], ["Ga", 0.1667, 0.6667, 0.1636], ["Ga", 0.3333, 1.0, 0.1636], ["Ga", 0.1667, 0.1667, 0.1636], ["Ga", 0.3333, 0.5, 0.1636], ["Ga", 0.5, 0.8333, 0.1636], ["Ga", 0.5, 0.3333, 0.1636], ["Ga", 0.6667, 0.6667, 0.1636], ["Ga", 0.8333, 1.0, 0.1636], ["Ga", 0.6667, 0.1667, 0.1636], ["Ga", 0.8333, 0.5, 0.1636], ["Ga", 0.0, 0.8333, 0.1636], ["Ga", 1.0, 0.3333, 0.1636], ["N", 0.0, 0.5, 0.177], ["N", 0.1667, 0.8333, 0.177], ["N", 0.0, 0.0, 0.177], ["N", 0.1667, 0.3333, 0.177], ["N", 0.3333, 0.6667, 0.177], ["N", 0.3333, 0.1667, 0.177], ["N", 0.5, 0.5, 0.177], ["N", 0.6667, 0.8333, 0.177], ["N", 0.5, 0.0, 0.177], ["N", 0.6667, 0.3333, 0.177], ["N", 0.8333, 0.6667, 0.177], ["N", 0.8333, 0.1667, 0.177], ["Ga", 0.0, 0.5, 0.2181], ["Ga", 0.1667, 0.8333, 0.2181], ["Ga", 0.0, 0.0, 0.2181], ["Ga", 0.1667, 0.3333, 0.2181], ["Ga", 0.3333, 0.6667, 0.2181], ["Ga", 0.3333, 0.1667, 0.2181], ["Ga", 0.5, 0.5, 0.2181], ["Ga", 0.6667, 0.8333, 0.2181], ["Ga", 0.5, 0.0, 0.2181], ["Ga", 0.6667, 0.3333, 0.2181], ["Ga", 0.8333, 0.6667, 0.2181], ["Ga", 0.8333, 0.1667, 0.2181], ["N", 0.1667, 0.6667, 0.2315], ["N", 0.3333, 1.0, 0.2315], ["N", 0.1667, 0.1667, 0.2315], ["N", 0.3333, 0.5, 0.2315], ["N", 0.5, 0.8333, 0.2315], ["N", 0.5, 0.3333, 0.2315], ["N", 0.6667, 0.6667, 0.2315], ["N", 0.8333, 1.0, 0.2315], ["N", 0.6667, 0.1667, 0.2315], ["N", 0.8333, 0.5, 0.2315], ["N", 0.0, 0.8333, 0.2315], ["N", 1.0, 0.3333, 0.2315], ["H", 0.3333, 1.0, 0.2529], ["H", 0.1667, 0.1667, 0.2529], ["H", 0.3333, 0.5, 0.2529], ["H", 0.5, 0.8333, 0.2529], ["H", 0.6667, 0.6667, 0.2529], ["H", 0.6667, 0.1667, 0.2529], ["H", 0.8333, 0.5, 0.2529], ["H", 0.0, 0.8333, 0.2529], ["H", 1.0, 0.3333, 0.2529], ["O", 0.1372, 0.728, 0.9154], ["Si", 0.3348, 0.8375, 0.6384], ["O", 0.7874, 0.988, 0.7995], ["O", 0.7749, 0.779, 0.9119], ["Sc", 0.1497, 0.8418, 0.7493], ["Sc", 0.526, 0.632, 0.7315], ["Si", 0.3197, 0.5097, 0.788], ["O", 0.9479, 0.4489, 0.9619], ["Sc", 0.6247, 0.0176, 0.8207], ["O", 0.2338, 0.0484, 0.7343], ["O", 0.9991, 0.0082, 0.6275], ["Sc", 0.1718, 0.1749, 0.6524], ["O", 0.6597, 0.0597, 0.8635], ["Si", 0.5641, 0.9333, 0.8865], ["O", 0.9726, 0.4717, 0.6267], ["O", 0.2475, 0.2062, 0.9198], ["Sc", 0.0178, 0.8416, 0.6544], ["Sc", 0.1894, 0.6693, 0.7002], ["Sc", 0.8145, 0.2793, 0.7137], ["Sc", 0.8249, 0.176, 0.89], ["O", 0.0727, 0.171, 0.7938], ["O", 0.7015, 0.8441, 0.9623], ["O", 0.1579, 0.3, 0.9626], ["O", 0.8593, 0.7987, 0.8481], ["O", 0.5146, 0.6815, 0.6743], ["O", 0.6826, 0.9978, 0.9115], ["O", 0.3058, 0.5778, 0.8174], ["O", 0.346, 0.6854, 0.9601], ["Sc", 0.4947, 0.3443, 0.6497], ["Sc", 0.3626, 0.6109, 0.8594], ["O", 0.3501, 0.3801, 0.792], ["O", 0.1449, 0.0125, 0.6776], ["O", 0.5045, 0.5236, 0.6274], ["O", 0.0623, 0.6538, 0.7302], ["O", 0.3365, 0.6992, 0.6253], ["O", 0.3371, 0.2574, 0.8591], ["O", 0.5013, 0.2301, 0.7418], ["Sc", 0.0228, 0.2684, 0.7563], ["O", 0.5349, 0.9695, 0.7732], ["O", 0.8071, 0.1914, 0.7509], ["O", 0.4786, 0.2369, 0.6835], ["O", 0.5943, 0.8452, 0.7297], ["Si", 0.8174, 0.3132, 0.9486], ["O", 0.7758, 0.429, 0.7186], ["Sc", 0.5857, 0.4039, 0.7126], ["O", 0.3348, 0.1352, 0.7907], ["Sc", 0.6776, 0.6875, 0.6536], ["Sc", 0.2552, 0.2063, 0.8188], ["Sc", 0.2282, 0.4121, 0.7095], ["O", 0.4143, 0.9085, 0.897], ["O", 0.8559, 0.6855, 0.9601], ["O", 0.5918, 0.0828, 0.6969], ["O", 0.8256, 0.3156, 0.6702], ["O", 0.0937, 0.0481, 0.8431], ["Sc", 0.3213, 0.2445, 0.7548], ["O", 0.3184, 0.1773, 0.9656], ["O", 0.5528, 0.7903, 0.8734], ["O", 0.7254, 0.8573, 0.6257], ["Si", 0.182, 0.1782, 0.951], ["Sc", 0.1344, 0.1126, 0.8855], ["O", 0.1126, 0.8183, 0.8376], ["O", 0.3297, 0.6272, 0.7194], ["O", 0.9811, 0.8961, 0.7989], ["O", 0.3299, 0.1941, 0.6267], ["Sc", 0.3304, 0.8305, 0.9416], ["O", 0.9801, 0.8355, 0.7304], ["O", 0.4286, 0.8915, 0.8275], ["Sc", 0.5388, 0.8692, 0.6912], ["Si", 0.0102, 0.8832, 0.8334], ["Sc", 0.4074, 0.0766, 0.7104], ["Sc", 0.5152, 0.1418, 0.7802], ["O", 0.1679, 0.3501, 0.6269], ["O", 0.6707, 0.3129, 0.9592], ["O", 0.172, 0.5054, 0.6735], ["O", 0.1085, 0.9316, 0.8966], ["O", 0.152, 0.2271, 0.732], ["O", 0.7065, 0.9868, 0.6668], ["Si", 0.4233, 0.4042, 0.8772], ["Sc", 0.4874, 0.3087, 0.9399], ["O", 0.8227, 0.1699, 0.9598], ["O", 0.6875, 0.612, 0.7239], ["O", 0.1934, 0.8395, 0.6275], ["O", 0.3115, 0.3602, 0.6724], ["O", 0.1748, 0.8537, 0.9625], ["Si", 0.9412, 0.0137, 0.7887], ["Sc", 0.6616, 0.1406, 0.6552], ["O", 0.8477, 0.6697, 0.6282], ["O", 0.5274, 0.4816, 0.9607], ["O", 0.0308, 0.0255, 0.957], ["O", 0.8539, 0.8649, 0.6688], ["Sc", 0.3414, 0.5335, 0.6508], ["O", 0.6671, 0.5074, 0.6705], ["Sc", 0.8356, 0.4992, 0.6518], ["O", 0.6522, 0.319, 0.629], ["Sc", 0.7165, 0.9928, 0.7581], ["O", 0.3239, 0.8689, 0.7246], ["O", 0.9565, 0.1131, 0.9002], ["O", 0.9178, 0.0177, 0.7543], ["Sc", 0.3877, 0.7826, 0.7556], ["O", 0.0202, 0.3533, 0.7174], ["O", 0.476, 0.9963, 0.9604], ["Sc", 0.8309, 0.9969, 0.9362], ["Sc", 0.8854, 0.6424, 0.7155], ["O", 0.4499, 0.6407, 0.7707], ["O", 0.2255, 0.673, 0.8607], ["O", 0.3008, 0.444, 0.8823], ["Sc", 0.2436, 0.7463, 0.8205], ["O", 0.3426, 0.8284, 0.6719], ["O", 0.5368, 0.5443, 0.8591], ["O", 0.6463, 0.1927, 0.8093], ["O", 0.5152, 0.3952, 0.9031], ["Sc", 0.2079, 0.8234, 0.8806], ["Sc", 0.0545, 0.0232, 0.716], ["Sc", 0.7007, 0.7247, 0.873], ["O", 0.4777, 0.9815, 0.6278], ["Sc", 0.6822, 0.6704, 0.946], ["O", 0.2334, 0.774, 0.7786], ["Sc", 0.0338, 0.808, 0.9335], ["Sc", 0.0054, 0.3375, 0.6522], ["O", 0.8334, 0.142, 0.6275], ["Si", 0.8468, 0.9982, 0.6488], ["O", 0.98, 0.1433, 0.6676], ["O", 0.4133, 0.4204, 0.7283], ["O", 0.8157, 0.3073, 0.9147], ["O", 0.9836, 0.6677, 0.6763], ["O", 0.18, 0.4518, 0.7688]]}, "structure_after_r2scan": {"lattice_angstrom": [[9.567, 5.524, 0.0], [-9.567, 5.524, 0.0], [0.0, 0.0, 47.635]], "sites_fractional": [["Ga", 0.9966, 0.4973, 0.5893], ["Ga", 0.1669, 0.8344, 0.5879], ["Ga", 0.999, 0.0023, 0.5889], ["Ga", 0.1651, 0.3347, 0.5889], ["Ga", 0.3331, 0.6699, 0.5867], ["Ga", 0.3321, 0.1701, 0.5892], ["Ga", 0.5008, 0.5049, 0.5889], ["Ga", 0.6742, 0.8389, 0.5892], ["Ga", 0.4992, 0.0005, 0.5884], ["Ga", 0.6648, 0.3328, 0.59], ["Ga", 0.8337, 0.6676, 0.5898], ["Ga", 0.8348, 0.1647, 0.5892], ["N", 0.1633, 0.6659, 0.5752], ["N", 0.3338, 0.003, 0.5756], ["N", 0.1656, 0.1683, 0.5754], ["N", 0.333, 0.5024, 0.5756], ["N", 0.5042, 0.8361, 0.5756], ["N", 0.5005, 0.3367, 0.576], ["N", 0.6685, 0.6694, 0.5757], ["N", 0.836, 0.0026, 0.5743], ["N", 0.6668, 0.1667, 0.5766], ["N", 0.8305, 0.4996, 0.5759], ["N", 0.0008, 0.8351, 0.5761], ["N", 0.9982, 0.3326, 0.5753], ["Ga", 0.1654, 0.666, 0.5342], ["Ga", 0.3335, 0.0009, 0.5345], ["Ga", 0.1664, 0.1669, 0.5346], ["Ga", 0.3332, 0.4997, 0.5344], ["Ga", 0.5016, 0.8342, 0.5344], ["Ga", 0.5004, 0.334, 0.5349], ["Ga", 0.6672, 0.6671, 0.5348], ["Ga", 0.8339, 0.0006, 0.5341], ["Ga", 0.6672, 0.1671, 0.5349], ["Ga", 0.8327, 0.4999, 0.5349], ["Ga", 0.9997, 0.8335, 0.5347], ["Ga", 0.9997, 0.333, 0.5346], ["N", 0.0, 0.5, 0.521], ["N", 0.1667, 0.8333, 0.521], ["N", 0.0, 0.0, 0.521], ["N", 0.1667, 0.3333, 0.521], ["N", 0.3333, 0.6667, 0.521], ["N", 0.3333, 0.1667, 0.521], ["N", 0.5, 0.5, 0.521], ["N", 0.6667, 0.8333, 0.521], ["N", 0.5, 0.0, 0.521], ["N", 0.6667, 0.3333, 0.521], ["N", 0.8333, 0.6667, 0.521], ["N", 0.8333, 0.1667, 0.521], ["Ga", 0.0, 0.5, 0.48], ["Ga", 0.1667, 0.8333, 0.48], ["Ga", 0.0, 0.0, 0.48], ["Ga", 0.1667, 0.3333, 0.48], ["Ga", 0.3333, 0.6667, 0.48], ["Ga", 0.3333, 0.1667, 0.48], ["Ga", 0.5, 0.5, 0.48], ["Ga", 0.6667, 0.8333, 0.48], ["Ga", 0.5, 0.0, 0.48], ["Ga", 0.6667, 0.3333, 0.48], ["Ga", 0.8333, 0.6667, 0.48], ["Ga", 0.8333, 0.1667, 0.48], ["N", 0.1667, 0.6667, 0.4665], ["N", 0.3333, 1.0, 0.4665], ["N", 0.1667, 0.1667, 0.4665], ["N", 0.3333, 0.5, 0.4665], ["N", 0.5, 0.8333, 0.4665], ["N", 0.5, 0.3333, 0.4665], ["N", 0.6667, 0.6667, 0.4665], ["N", 0.8333, 1.0, 0.4665], ["N", 0.6667, 0.1667, 0.4665], ["N", 0.8333, 0.5, 0.4665], ["N", 0.0, 0.8333, 0.4665], ["N", 1.0, 0.3333, 0.4665], ["Ga", 0.1667, 0.6667, 0.4254], ["Ga", 0.3333, 1.0, 0.4254], ["Ga", 0.1667, 0.1667, 0.4254], ["Ga", 0.3333, 0.5, 0.4254], ["Ga", 0.5, 0.8333, 0.4254], ["Ga", 0.5, 0.3333, 0.4254], ["Ga", 0.6667, 0.6667, 0.4254], ["Ga", 0.8333, 1.0, 0.4254], ["Ga", 0.6667, 0.1667, 0.4254], ["Ga", 0.8333, 0.5, 0.4254], ["Ga", 0.0, 0.8333, 0.4254], ["Ga", 1.0, 0.3333, 0.4254], ["N", 0.0, 0.5, 0.412], ["N", 0.1667, 0.8333, 0.412], ["N", 0.0, 0.0, 0.412], ["N", 0.1667, 0.3333, 0.412], ["N", 0.3333, 0.6667, 0.412], ["N", 0.3333, 0.1667, 0.412], ["N", 0.5, 0.5, 0.412], ["N", 0.6667, 0.8333, 0.412], ["N", 0.5, 0.0, 0.412], ["N", 0.6667, 0.3333, 0.412], ["N", 0.8333, 0.6667, 0.412], ["N", 0.8333, 0.1667, 0.412], ["Ga", 0.0, 0.5, 0.3709], ["Ga", 0.1667, 0.8333, 0.3709], ["Ga", 0.0, 0.0, 0.3709], ["Ga", 0.1667, 0.3333, 0.3709], ["Ga", 0.3333, 0.6667, 0.3709], ["Ga", 0.3333, 0.1667, 0.3709], ["Ga", 0.5, 0.5, 0.3709], ["Ga", 0.6667, 0.8333, 0.3709], ["Ga", 0.5, 0.0, 0.3709], ["Ga", 0.6667, 0.3333, 0.3709], ["Ga", 0.8333, 0.6667, 0.3709], ["Ga", 0.8333, 0.1667, 0.3709], ["N", 0.1667, 0.6667, 0.3575], ["N", 0.3333, 1.0, 0.3575], ["N", 0.1667, 0.1667, 0.3575], ["N", 0.3333, 0.5, 0.3575], ["N", 0.5, 0.8333, 0.3575], ["N", 0.5, 0.3333, 0.3575], ["N", 0.6667, 0.6667, 0.3575], ["N", 0.8333, 1.0, 0.3575], ["N", 0.6667, 0.1667, 0.3575], ["N", 0.8333, 0.5, 0.3575], ["N", 0.0, 0.8333, 0.3575], ["N", 1.0, 0.3333, 0.3575], ["H", 0.3333, 1.0, 0.3361], ["H", 0.1667, 0.1667, 0.3361], ["H", 0.3333, 0.5, 0.3361], ["H", 0.5, 0.8333, 0.3361], ["H", 0.6667, 0.6667, 0.3361], ["H", 0.6667, 0.1667, 0.3361], ["H", 0.8333, 0.5, 0.3361], ["H", 0.0, 0.8333, 0.3361], ["H", 1.0, 0.3333, 0.3361], ["Ga", 0.9962, 0.4951, 0.9988], ["Ga", 0.1687, 0.8342, 0.0006], ["Ga", 0.0032, 0.0007, 0.9999], ["Ga", 0.166, 0.3326, 0.0008], ["Ga", 0.3345, 0.6665, 0.9981], ["Ga", 0.3323, 0.1621, 0.0039], ["Ga", 0.4991, 0.4945, 0.0002], ["Ga", 0.6665, 0.8344, 0.0007], ["Ga", 0.4983, 0.9981, 0.9976], ["Ga", 0.6666, 0.3304, 0.9997], ["Ga", 0.8377, 0.6669, 0.9995], ["Ga", 0.8337, 0.1668, 0.9998], ["N", 0.1632, 0.6623, 0.0125], ["N", 0.3343, 0.9976, 0.0147], ["N", 0.1649, 0.1644, 0.0149], ["N", 0.3349, 0.4992, 0.0128], ["N", 0.5012, 0.8335, 0.0133], ["N", 0.5021, 0.3308, 0.0139], ["N", 0.6674, 0.665, 0.0126], ["N", 0.8369, 0.0016, 0.0127], ["N", 0.6664, 0.1646, 0.013], ["N", 0.8311, 0.4989, 0.0132], ["N", 0.0004, 0.8347, 0.0133], ["N", 0.9998, 0.3318, 0.0137], ["Ga", 0.1661, 0.6655, 0.0537], ["Ga", 0.334, 0.999, 0.0549], ["Ga", 0.1657, 0.1663, 0.0552], ["Ga", 0.3337, 0.5006, 0.054], ["Ga", 0.4997, 0.8337, 0.0539], ["Ga", 0.5013, 0.3336, 0.0548], ["Ga", 0.667, 0.6665, 0.054], ["Ga", 0.8342, 0.0008, 0.0542], ["Ga", 0.6659, 0.1657, 0.0539], ["Ga", 0.8332, 0.4999, 0.0541], ["Ga", 0.0002, 0.8337, 0.0544], ["Ga", 0.9998, 0.3334, 0.0543], ["N", 0.0, 0.5, 0.068], ["N", 0.1667, 0.8333, 0.068], ["N", 0.0, 0.0, 0.068], ["N", 0.1667, 0.3333, 0.068], ["N", 0.3333, 0.6667, 0.068], ["N", 0.3333, 0.1667, 0.068], ["N", 0.5, 0.5, 0.068], ["N", 0.6667, 0.8333, 0.068], ["N", 0.5, 0.0, 0.068], ["N", 0.6667, 0.3333, 0.068], ["N", 0.8333, 0.6667, 0.068], ["N", 0.8333, 0.1667, 0.068], ["Ga", 0.0, 0.5, 0.109], ["Ga", 0.1667, 0.8333, 0.109], ["Ga", 0.0, 0.0, 0.109], ["Ga", 0.1667, 0.3333, 0.109], ["Ga", 0.3333, 0.6667, 0.109], ["Ga", 0.3333, 0.1667, 0.109], ["Ga", 0.5, 0.5, 0.109], ["Ga", 0.6667, 0.8333, 0.109], ["Ga", 0.5, 0.0, 0.109], ["Ga", 0.6667, 0.3333, 0.109], ["Ga", 0.8333, 0.6667, 0.109], ["Ga", 0.8333, 0.1667, 0.109], ["N", 0.1667, 0.6667, 0.1225], ["N", 0.3333, 1.0, 0.1225], ["N", 0.1667, 0.1667, 0.1225], ["N", 0.3333, 0.5, 0.1225], ["N", 0.5, 0.8333, 0.1225], ["N", 0.5, 0.3333, 0.1225], ["N", 0.6667, 0.6667, 0.1225], ["N", 0.8333, 1.0, 0.1225], ["N", 0.6667, 0.1667, 0.1225], ["N", 0.8333, 0.5, 0.1225], ["N", 0.0, 0.8333, 0.1225], ["N", 1.0, 0.3333, 0.1225], ["Ga", 0.1667, 0.6667, 0.1636], ["Ga", 0.3333, 1.0, 0.1636], ["Ga", 0.1667, 0.1667, 0.1636], ["Ga", 0.3333, 0.5, 0.1636], ["Ga", 0.5, 0.8333, 0.1636], ["Ga", 0.5, 0.3333, 0.1636], ["Ga", 0.6667, 0.6667, 0.1636], ["Ga", 0.8333, 1.0, 0.1636], ["Ga", 0.6667, 0.1667, 0.1636], ["Ga", 0.8333, 0.5, 0.1636], ["Ga", 0.0, 0.8333, 0.1636], ["Ga", 1.0, 0.3333, 0.1636], ["N", 0.0, 0.5, 0.177], ["N", 0.1667, 0.8333, 0.177], ["N", 0.0, 0.0, 0.177], ["N", 0.1667, 0.3333, 0.177], ["N", 0.3333, 0.6667, 0.177], ["N", 0.3333, 0.1667, 0.177], ["N", 0.5, 0.5, 0.177], ["N", 0.6667, 0.8333, 0.177], ["N", 0.5, 0.0, 0.177], ["N", 0.6667, 0.3333, 0.177], ["N", 0.8333, 0.6667, 0.177], ["N", 0.8333, 0.1667, 0.177], ["Ga", 0.0, 0.5, 0.2181], ["Ga", 0.1667, 0.8333, 0.2181], ["Ga", 0.0, 0.0, 0.2181], ["Ga", 0.1667, 0.3333, 0.2181], ["Ga", 0.3333, 0.6667, 0.2181], ["Ga", 0.3333, 0.1667, 0.2181], ["Ga", 0.5, 0.5, 0.2181], ["Ga", 0.6667, 0.8333, 0.2181], ["Ga", 0.5, 0.0, 0.2181], ["Ga", 0.6667, 0.3333, 0.2181], ["Ga", 0.8333, 0.6667, 0.2181], ["Ga", 0.8333, 0.1667, 0.2181], ["N", 0.1667, 0.6667, 0.2315], ["N", 0.3333, 1.0, 0.2315], ["N", 0.1667, 0.1667, 0.2315], ["N", 0.3333, 0.5, 0.2315], ["N", 0.5, 0.8333, 0.2315], ["N", 0.5, 0.3333, 0.2315], ["N", 0.6667, 0.6667, 0.2315], ["N", 0.8333, 1.0, 0.2315], ["N", 0.6667, 0.1667, 0.2315], ["N", 0.8333, 0.5, 0.2315], ["N", 0.0, 0.8333, 0.2315], ["N", 1.0, 0.3333, 0.2315], ["H", 0.3333, 1.0, 0.2529], ["H", 0.1667, 0.1667, 0.2529], ["H", 0.3333, 0.5, 0.2529], ["H", 0.5, 0.8333, 0.2529], ["H", 0.6667, 0.6667, 0.2529], ["H", 0.6667, 0.1667, 0.2529], ["H", 0.8333, 0.5, 0.2529], ["H", 0.0, 0.8333, 0.2529], ["H", 1.0, 0.3333, 0.2529], ["O", 0.1291, 0.7232, 0.9157], ["Si", 0.3293, 0.8339, 0.6386], ["O", 0.7766, 0.9829, 0.8005], ["O", 0.7789, 0.7858, 0.9123], ["Sc", 0.1359, 0.8364, 0.7495], ["Sc", 0.5124, 0.6266, 0.7315], ["Si", 0.3043, 0.5023, 0.7874], ["O", 0.9414, 0.4451, 0.9624], ["Sc", 0.607, 0.0006, 0.8208], ["O", 0.2186, 0.042, 0.7348], ["O", 0.9968, 0.0054, 0.628], ["Sc", 0.171, 0.1734, 0.6531], ["O", 0.6527, 0.0552, 0.8634], ["Si", 0.5623, 0.9311, 0.8869], ["O", 0.9685, 0.4682, 0.627], ["O", 0.2483, 0.2118, 0.9199], ["Sc", 0.0154, 0.8384, 0.6545], ["Sc", 0.1757, 0.6646, 0.7002], ["Sc", 0.8012, 0.2743, 0.7139], ["Sc", 0.8213, 0.1763, 0.8894], ["O", 0.0605, 0.1676, 0.7946], ["O", 0.6989, 0.8405, 0.9623], ["O", 0.1581, 0.3013, 0.9631], ["O", 0.8605, 0.7957, 0.8493], ["O", 0.509, 0.6786, 0.6752], ["O", 0.6796, 0.0014, 0.9119], ["O", 0.2801, 0.5616, 0.8169], ["O", 0.3383, 0.6796, 0.9607], ["Sc", 0.4929, 0.3446, 0.6498], ["Sc", 0.3646, 0.6296, 0.8574], ["O", 0.3372, 0.3748, 0.7917], ["O", 0.1465, 0.0088, 0.6783], ["O", 0.5011, 0.5233, 0.628], ["O", 0.0491, 0.6485, 0.7306], ["O", 0.331, 0.6957, 0.6257], ["O", 0.3245, 0.2681, 0.8603], ["O", 0.4847, 0.2207, 0.7412], ["Sc", 0.0074, 0.2604, 0.7562], ["O", 0.5224, 0.958, 0.7755], ["O", 0.7898, 0.1824, 0.7511], ["O", 0.4672, 0.2374, 0.6838], ["O", 0.5794, 0.8409, 0.73], ["Si", 0.812, 0.3093, 0.9485], ["O", 0.7631, 0.4235, 0.7199], ["Sc", 0.5722, 0.3974, 0.7136], ["O", 0.3236, 0.1315, 0.7912], ["Sc", 0.6726, 0.6853, 0.6543], ["Sc", 0.2464, 0.2075, 0.8191], ["Sc", 0.2146, 0.4066, 0.7103], ["O", 0.4085, 0.8981, 0.8968], ["O", 0.8514, 0.6859, 0.9604], ["O", 0.5747, 0.0758, 0.6952], ["O", 0.8192, 0.3128, 0.6706], ["O", 0.0899, 0.0473, 0.8436], ["Sc", 0.3077, 0.238, 0.755], ["O", 0.3177, 0.1789, 0.9656], ["O", 0.5583, 0.7896, 0.8755], ["O", 0.7214, 0.856, 0.6266], ["Si", 0.181, 0.1799, 0.9509], ["Sc", 0.1319, 0.1129, 0.8857], ["O", 0.1127, 0.8216, 0.8377], ["O", 0.3161, 0.6221, 0.7198], ["O", 0.9732, 0.8946, 0.7996], ["O", 0.3276, 0.1925, 0.6271], ["Sc", 0.3241, 0.8236, 0.9414], ["O", 0.966, 0.8301, 0.7303], ["O", 0.4216, 0.8467, 0.8308], ["Sc", 0.5313, 0.8676, 0.6911], ["Si", 0.0078, 0.8832, 0.8336], ["Sc", 0.3849, 0.0689, 0.7087], ["Sc", 0.4999, 0.1313, 0.7798], ["O", 0.164, 0.3468, 0.6274], ["O", 0.6649, 0.3097, 0.9592], ["O", 0.1627, 0.4993, 0.6741], ["O", 0.1106, 0.9344, 0.8977], ["O", 0.137, 0.2195, 0.7321], ["O", 0.7069, 0.9873, 0.6681], ["Si", 0.4218, 0.4191, 0.8768], ["Sc", 0.4815, 0.3124, 0.9389], ["O", 0.8188, 0.1676, 0.96], ["O", 0.6743, 0.6063, 0.7246], ["O", 0.1888, 0.8372, 0.6277], ["O", 0.3053, 0.3586, 0.6731], ["O", 0.171, 0.8507, 0.9626], ["Si", 0.9303, 0.0099, 0.7894], ["Sc", 0.6571, 0.1359, 0.6552], ["O", 0.844, 0.6678, 0.6286], ["O", 0.5264, 0.4815, 0.9614], ["O", 0.0305, 0.0272, 0.9573], ["O", 0.8525, 0.8626, 0.6696], ["Sc", 0.3348, 0.5301, 0.6516], ["O", 0.665, 0.5071, 0.6711], ["Sc", 0.8313, 0.4959, 0.6518], ["O", 0.6487, 0.3179, 0.6292], ["Sc", 0.7032, 0.9843, 0.7587], ["O", 0.3094, 0.8646, 0.7249], ["O", 0.9536, 0.1135, 0.9003], ["O", 0.9051, 0.0124, 0.7551], ["Sc", 0.374, 0.7765, 0.7555], ["O", 0.0054, 0.347, 0.7178], ["O", 0.4696, 0.9884, 0.9606], ["Sc", 0.827, 0.9903, 0.9348], ["Sc", 0.8715, 0.6367, 0.7153], ["O", 0.4362, 0.6358, 0.7711], ["O", 0.2041, 0.6595, 0.8608], ["O", 0.3144, 0.4749, 0.8838], ["Sc", 0.2266, 0.7315, 0.8204], ["O", 0.3331, 0.8233, 0.672], ["O", 0.5373, 0.5467, 0.8566], ["O", 0.6148, 0.1727, 0.8112], ["O", 0.5159, 0.4136, 0.9032], ["Sc", 0.1998, 0.816, 0.8807], ["Sc", 0.042, 0.0172, 0.7155], ["Sc", 0.6987, 0.7187, 0.8731], ["O", 0.4735, 0.9776, 0.6283], ["Sc", 0.6781, 0.668, 0.9452], ["O", 0.2244, 0.7747, 0.7792], ["Sc", 0.0296, 0.8072, 0.9335], ["Sc", 0.9992, 0.3331, 0.6525], ["O", 0.8312, 0.1398, 0.6281], ["Si", 0.8444, 0.9956, 0.6494], ["O", 0.9785, 0.1395, 0.6684], ["O", 0.4, 0.4155, 0.729], ["O", 0.8117, 0.3054, 0.9147], ["O", 0.979, 0.6641, 0.6766], ["O", 0.1674, 0.4442, 0.7674]]}, "definitions": "The barrier for holes is the channel's valence edge less the insulator's, and that for electrons is the insulator's conduction edge less the channel's. By our own rule, the glass's valence edge passes over one filled level for every 20 anions, which in oxides usually puts it 0.2 to 0.7 eV under the highest, and with nitrogen can put it further. Its conduction edge passes over up to as many empty levels that are spread over fewer than ten atoms.", "run_times": ["r²SCAN and HSE06 on the channel's crystal (4 atoms): 11 s on 16 vCPUs (Intel Xeon).", "melt, quench and vibrations of the glass with PET-MAD, 6 runs (104 atoms): 2,207 to 3,698 s each on 4 vCPUs (AMD EPYC).", "r²SCAN relaxation of the glass in the DFT code, 6 runs (104 atoms): 106 to 353 s each on 16 vCPUs (AMD EPYC, Intel Xeon).", "levels of the glass in the DFT code, once with HSE06 and twice with dielectric-dependent PBE0, 6 runs (104 atoms): 241 to 476 s each on 16 vCPUs (AMD EPYC, Intel Xeon).", "melt and quench of the insulator on the channel with PET-MAD, 10 runs (294 atoms): 1,360 to 2,120 s each on 16 vCPUs (AMD EPYC).", "r²SCAN relaxation of the stack in the DFT code, 10 runs (384 atoms): 360 to 620 s each on 16 vCPUs (AMD EPYC)."]}